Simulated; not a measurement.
{"formula": "Ag3Cu2Se4", "space_group": "P-1", "property": "relaxed structure and formation energy", "method": {"name": "r²SCAN", "program": "dft", "known_error": "On compounds other than oxides and halides in our tests, it missed measured formation enthalpies by 0.06 eV per atom and volumes by 1.6% on average. Its competing phases and elements may have used any of our builds. Put on one zero, their energies agreed within 0.13 meV per atom in nine of ten, but about one magnetic run in fifty ended in another state."}, "notes": ["A learned potential took the relaxation's first steps, and DFT finished it. No distortion of lower symmetry was looked for, except any that an order of spins or orbitals brings, so the crystal may be unstable against one.", "The hull is built from a list of measured and predicted phases of these elements, in the same method. Most of those were relaxed by a learned potential and then loosely by DFT, which in a few left the potential's cell as it was.", "In our tests the cohesive energies of 22 transition metals missed by 0.4 eV per atom on average, and a compound carries its elements' errors in proportion.", "The states at the Fermi level are averaged over about 0.1 eV.", "A label such as Ag1 counts that element's sites, in the structure's order.", "The formation energy is relative to fcc Ag, fcc Cu and trigonal Se.", "Our list of phases has no other structure of this formula, so none was compared."], "caution": "Some of these results are doubtful; see the notes after them.", "values": {"formation_energy_eV_per_atom": -0.076, "energy_above_hull_meV_per_atom": 84, "cohesive_energy_eV_per_atom": 3.02, "band_gap_eV": 0.0, "states_at_fermi_level_per_eV_per_atom": 0.59, "unenhanced_sommerfeld_coefficient_mJ_per_K2_per_mol_of_atoms": 1.39, "density_g_per_cm3": 6.47, "volume_Å3_per_atom": 21.86, "magnetic_order": "none", "dimensions_of_bonding": 3, "is_polar": false, "nearest_neighbours_Å": {"Cu–Se": 2.42, "Ag–Se": 2.58}, "neighbours": {"Ag1": "6 Se (2 at 2.58, 2 at 2.67 and 2 at 3.45 Å) and 2 Cu at 2.95 Å", "Ag2": "4 Se (2 at 2.59, 1 at 2.76 and 1 at 2.80 Å), 1 Ag at 2.86 Å and 1 Cu at 2.89 Å [AgSe₄, with angles of 90 to 140°]", "Cu": "4 Se at 2.42 to 2.48 Å, 1 Cu at 2.63 Å and 2 Ag at 2.89 and 2.95 Å [CuSe₄ tetrahedron, angles 98 to 117°]", "Se1": "1 Cu at 2.42 Å and 5 Ag (4 at 2.58 to 2.80 and 1 at 3.45 Å)", "Se2": "3 Cu (1 at 2.43, 1 at 2.44 and 1 at 2.48 Å) and 2 Ag at 2.59 and 2.67 Å"}, "lowest_mixture_of_other_formulas": [{"formula": "Ag2Se", "space_group": "P2_12_12_1", "share_of_atoms": 0.444, "formation_energy_eV_per_atom": -0.132, "structure_is_from": "the Materials Project"}, {"formula": "CuSe", "space_group": "P-3m1", "share_of_atoms": 0.444, "formation_energy_eV_per_atom": -0.203, "structure_is_from": "our own calculations"}, {"formula": "AgSe2", "space_group": "Pnnm", "share_of_atoms": 0.111, "formation_energy_eV_per_atom": -0.088, "structure_is_by_analogy": true}], "energy_above_that_mixture_meV_per_atom": 84}, "structure": {"cell": {"a": 4.162, "b": 7.133, "c": 7.335, "alpha": 65.82, "beta": 82.84, "gamma": 84.15}, "sites": [["Ag", "1a", 0, 0, 0], ["Ag", "2i", 0.1035, 0.553, 0.6509], ["Cu", "2i", 0.2334, 0.9702, 0.3751], ["Se", "2i", 0.3469, 0.7053, 0.2459], ["Se", "2i", 0.2746, 0.8413, 0.7416]], "relaxed_in": "r²SCAN", "before_relaxation": {"source": "a calculated one from the Alexandria database", "space_group": "P-1", "cell": {"a": 4.267, "b": 7.155, "c": 7.261, "alpha": 71.81, "beta": 84.85, "gamma": 83.6}, "sites": [["Ag", "1a", 0, 0, 0], ["Ag", "2i", 0.1984, 0.5543, 0.6421], ["Cu", "2i", 0.1987, 0.9421, 0.3758], ["Se", "2i", 0.263, 0.6713, 0.2338], ["Se", "2i", 0.3241, 0.8783, 0.7197]]}}, "notes_on_the_results": {"notes": ["The crystal's relaxation moved far from the starting structure.", "Through its 6 Se, Ag1 shares edges with 4 Ag and 4 Cu, and corners with 10 Ag (Ag–Se–Ag 116 to 164°) and 2 Cu. Through its 4 Se, Ag2 shares edges with 3 Ag and 1 Cu, and corners with 7 Ag (Ag–Se–Ag 102 to 164°) and 4 Cu. Through its 4 Se, Cu shares edges with 3 Ag and 2 Cu, and corners with 5 Ag and 2 Cu (Cu–Se–Cu 117°).", "No lower state came from starting with parallel or opposed spins."]}, "run_times": {"relaxation_and_ground_state": ["The learned potential PET-MAD, first guess at the structure, which DFT may not use (9 atoms): 16 s on 4 vCPUs (Intel Xeon).", "r²SCAN single point, 2 runs (9 atoms): 19 s (180 k-points, light settings) and 27 s (54 k-points, spin-polarised) on 4 vCPUs (Intel Xeon).", "r²SCAN single point, 11 runs: from 8 s (9 atoms, 200 k-points, light settings) to 45 s (18 atoms, 90 k-points, spin-polarised, light settings) on 16 vCPUs (Intel Xeon), summing to 4.9 min.", "r²SCAN relaxation, 2 runs (9 atoms): 22 s (200 k-points, 4 steps) and 57 s (225 k-points, 10 steps) on 16 vCPUs (Intel Xeon).", "r²SCAN single point with band energies (9 atoms, 250 k-points, bands at 616 k-points): 30 s on 16 vCPUs (Intel Xeon).", "Together these used 1.9 vCPU-hours."]}}